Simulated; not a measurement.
{"formula": "NiCuZn2", "space_group": "Cmmm", "property": "Bader charges", "method": {"name": "r²SCAN, with Bader's analysis of the density", "program": "our DFT code", "known_error": "In our tests on over 100 crystals, our DFT code's and VASP's mean charges of an element differed by 0.01 e in the median, and by about 0.3 e at most, in perchlorates, where our DFT code's match a calculation with all the electrons."}, "notes": ["A Bader charge is not an oxidation state: in a salt it's usually smaller, and in an alloy it also counts how the atoms share the space.", "Our own script averages the atoms' charges, and gives any maximum of the density on a bond between two like atoms of a non-metal or metalloid to those atoms.", "Electrons between the atoms, as in an electride, count as an atom's unless the density has a maximum there."], "values": {"mean_charges_e": {"Ni": -0.26, "Cu": -0.13, "Zn": 0.2}, "mean_basin_volumes_Å3": {"Ni": 12.5, "Cu": 12.1, "Zn": 11.7}}, "structure": {"cell": {"a": 5.411, "b": 6.558, "c": 2.704}, "sites": [["Ni", "2a", 0, 0, 0], ["Cu", "2b", 0.5, 0, 0], ["Zn", "4f", 0.25, 0.25, 0.5]], "relaxed_in": "r²SCAN", "starting_structure": "a calculated one from the Alexandria database"}, "ground_state": {"method": "r²SCAN", "program": "our DFT code", "energy_above_hull_meV_per_atom": 12, "magnetic_order": "none"}, "run_times": {"this_property": ["Our DFT code, r²SCAN single point with Bader charges (4 atoms, 4,394 k-points): 62 s on 4 vCPUs (Intel Xeon)."]}}